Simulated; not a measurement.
{"formula": "AgTcO4", "space_group": "I4_1/a", "property": "relaxed structure and formation energy", "method": {"name": "r²SCAN", "program": "dft", "known_error": "On oxides and halides in our tests, it missed measured formation enthalpies by 0.07 eV per atom and volumes by 1% on average. Its competing phases and elements may have used any of our builds. Put on one zero, their energies agreed within 0.13 meV per atom in nine of ten, but about one magnetic run in fifty ended in another state."}, "notes": ["A learned potential took the relaxation's first steps, and DFT finished it. No distortion of lower symmetry was looked for, except any that an order of spins or orbitals brings, so the crystal may be unstable against one.", "The hull is built from a list of measured and predicted phases of these elements, in the same method. Most of those were relaxed by a learned potential and then loosely by DFT, which in a few left the potential's cell as it was.", "In our tests the cohesive energies of 22 transition metals missed by 0.4 eV per atom on average, and a compound carries its elements' errors in proportion.", "The density takes Tc's mass number as 98.", "The formation energy is relative to fcc Ag, hcp Tc and O₂ molecules.", "Our list of phases has no other structure of this formula, so none was compared.", "Technetium has no stable isotope, so this crystal is radioactive.", "r²SCAN puts Cu's and Ag's filled d levels too high, so such a compound's gap is typically 0.8 to 1.5 eV too narrow, and can close."], "structure": {"origin_choice": 2, "cell": {"a": 5.292, "c": 11.596}, "sites": [["Ag", "4a", 0, 0.25, 0.125], ["Tc", "4b", 0, 0.25, 0.625], ["O", "16f", 0.1358, 0.0168, 0.7085]], "relaxed_in": "r²SCAN", "before_relaxation": {"source": "a measured one from the Crystallography Open Database", "space_group": "I4_1/a", "origin_choice": 2, "cell": {"a": 5.303, "c": 11.81}, "sites": [["Ag", "4a", 0, 0.25, 0.125], ["Tc", "4b", 0, 0.25, 0.625], ["O", "16f", 0.1324, 0.0163, 0.7073]]}}, "values": {"formation_energy_eV_per_atom": -1.227, "energy_above_hull_meV_per_atom": 0, "cohesive_energy_eV_per_atom": 4.64, "band_gap_eV": 1.73, "gap_is_direct": false, "least_direct_gap_eV": 1.89, "density_g_per_cm3": 5.52, "volume_Å3_per_atom": 13.53, "magnetic_order": "none", "dimensions_of_bonding": 3, "is_polar": false, "nearest_neighbours_Å": {"Tc–O": 1.73, "Ag–O": 2.5}, "neighbours": {"Ag": "8 O (4 at 2.50 and 4 at 2.58 Å) [AgO₈ triangular dodecahedron]", "Tc": "4 O at 1.73 Å [TcO₄ tetrahedron]", "O": "1 Tc at 1.73 Å and 2 Ag at 2.50 and 2.58 Å"}, "shortest_distances_of_other_pairs_Å": {"Ag–Tc": 3.74, "Ag–Ag": 3.93, "Tc–Tc": 3.93}, "lowest_mixture_of_other_formulas": [{"formula": "Tc2O7", "space_group": "Pbca", "share_of_atoms": 0.75, "formation_energy_eV_per_atom": -1.381, "structure_is_from": "the Materials Project"}, {"formula": "Ag2O", "space_group": "Pn-3m", "share_of_atoms": 0.25, "formation_energy_eV_per_atom": -0.148, "structure_is_from": "the Materials Project"}], "energy_above_that_mixture_meV_per_atom": -154}, "measured": ["Measured at 100 K: a = 5.303 Å and c = 11.810 Å (Sarsfield et al., Acta Crystallographica C, 2003; COD 2013356). The relaxed volume is 2.2% smaller. In the measured cell, the relaxed fractional coordinates put every atom within 0.03 Å of its measured place.", "Measured: volume 13.84 Å³/atom (100 K, diffraction)."], "notes_on_the_results": {"notes": ["Through its 8 O, Ag shares edges with 4 Ag, and corners with 8 Tc. Through its 4 O, Tc shares corners with 8 Ag.", "The relaxed crystal is itself among the listed phases, one from the Materials Project, and the Materials Project or the COD lists a sample in its space group.", "No moments survive from a start with parallel spins.", "The band gap is indirect, from a point near k = (0.16, 0.35, 0) to a point near k = (0, 0, 0.52). The least direct gap lies at a point near k = (0, 0, 0.67). Here k is in the reciprocal axes of the conventional cell."]}, "run_times": {"relaxation_and_ground_state": ["r²SCAN single point, 2 runs (12 atoms): 6 s (245 k-points) and 17 s (75 k-points, spin-polarised) on 4 vCPUs.", "r²SCAN relaxation (12 atoms, 75 k-points, 6 steps): 12 s on 4 vCPUs (AMD EPYC 9R45).", "r²SCAN single point with band energies, 2 runs (12 atoms, 75 k-points): 5 s (bands at 17 k-points) and 10 s (bands at 82 k-points) on 4 vCPUs.", "Together these used 3.3 vCPU-minutes."]}}